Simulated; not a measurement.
{"subject": "A step of wet etching: the Si–Si bond of Si(OH)₃–SiH₂BH₃⁻, attacked in water by HF₂⁻, with 3 further water molecules", "context": "The cluster is a free molecule that stands for one site of boron-doped silicon, with no lattice to hold it. The etchant is met in buffered and dilute HF. Clusters and etchants are crossed systematically, so this needn't be a workable etch, and one step's rate isn't a film's etch rate.", "cluster_smiles": "[BH3-][SiH2:2][Si:1](O)(O)O", "etchant_smiles": "[F-:3].F", "numbered_atoms": "1 is the centre, 2 leaves it, and 3 or an atom like it attacks. Protons on N, O, S and halogens are free to move, so the names are of the starting forms.", "total_charge": -2, "method": {"search": "A learned potential (OrbMol-v2), with a correction for the solvent that we fitted to DFT, searched at random for the complexes, intermediates and saddles, with protons passing directly or by way of the other molecules. It kept only paths on which the named etchant breaks the named bond, though a water may bind the centre too, and which leave the cluster's other bonds whole. So an attack by another of the molecules, on another bond or on a capping group may be faster. Most of that search ran on a quicker network that we taught to copy the potential, which then refined the lowest. All structures are closed shells, so no path by way of radicals, or of the solid's own electrons and holes, was searched.", "structures_and_vibrations": "B3LYP-D4 in PySCF, in a C-PCM continuum of water with SMD's radii (but at least 2 Å for metals), then converged the lowest candidates, followed each saddle downhill to both its ends by relaxations in short steps, and gave the vibrations, by differences of its forces. Its basis is def2-SVP on H to F, and def2-TZVP on heavier atoms without the main groups' f functions, with diffuse functions on N, chalcogens and halogens. Every structure, vibration and energy here is from DFT or beyond. ", "energies": "Final energies are single points by PySCF, in the def2-TZVPD basis with density fitting, in SMD's continuum of water at 25 °C, with SMD18's radii for Br and I and at least 2 Å for each metal. Elements past Kr have def2's scalar-relativistic core potentials, and there is no other relativity, no spin–orbit coupling and no counterpoise correction. The second continuum is C-PCM, with 1.2 times the van der Waals radii (1.32 Å for H, and at least 2.4 Å for metals) and no surface tensions. The values in a vacuum are on the same structures. There most ions with two or more negative charges don't bind their last electrons, which only the basis holds in. CCSD(T) is a composite estimate of its basis limit in a vacuum, with ωB97M-V's solvation energy added: Hartree–Fock in quadruple zeta, MP2's correlation extrapolated from triple and quadruple zeta (both by PySCF), and Psi4's DLPNO-CCSD(T) less its local MP2 in triple zeta, with its normal cut-offs, but for a tight one on pairs and looser ones on triples. The bases are jun-cc-pV(n+d)Z for H, B to F and Al to Cl, cc-pwCVnZ for the d block, and aug-cc-pwCVnZ less its highest diffuse shell for the heavier p block, with core potentials from Cu on. The d block's outer cores and the heavier p block's d shells are correlated, and other cores are frozen. On 14 small reactions of ours, the local approximation was 0.014 eV (0.6% of their mean size) from canonical CCSD(T) on average, and at most 0.04 eV (3%), and bound every complex a little too weakly.", "charges_and_bond_orders": "Charges, Wiberg's bond orders (both in intrinsic atomic orbitals) and frontier levels are ωB97M-V's in SMD. Atoms are numbered by their lines in that point's own structure, and angles are in degrees.", "free_energies": "A free energy adds to each method's energy the zero-point and thermal terms of a rigid rotor and harmonic oscillator, with Grimme's free-rotor entropy for soft modes, at 1 mol/L. Each state is the lowest arrangement that was found for it, with no symmetry number or entropy of conformers, so values are for one bond. Changes of conformer and of hydrogen bonds, the moves of protons away from an intermediate's centre or within the reactants' and products' complexes, and a metal's uptake of water are all taken to be fast.", "barriers_and_rates": "The barrier is the largest rise in free energy along the path, from the separate reactants, their complex, or any intermediate that is reached before that rise's top. B3LYP-D4, with estimated thermal terms, judges which minima off the path are so reached. But where such a minimum seemed deep enough to raise the barrier, and its way in lay within about 30 kJ/mol of that top, ωB97M-V at 25 °C settles it for all methods. Every method's barrier is along the path that is lowest by ωB97M-V, which needn't be its own lowest. Rates are Eyring's, with no tunnelling or recrossing. The continuum is that of pure water at 25 °C at every temperature, which is a rough stand-in for a hot or concentrated bath, and its own entropy is counted in the energy. Bringing molecules together costs a gas's entropy here, so a barrier from the separate reactants probably grows too fast with temperature, by roughly 15 kJ/mol in 100 K, and these rates give no reliable activation energy."}, "known_errors": "These calculations missed their check against measurements, in every method. On 31 measured rates of molecules in water, ωB97M-V's barriers are 13 kJ/mol (17%) off on average, which is over a hundredfold in rate. It orders 49 of 53 clearly different pairs of molecules' rates rightly, but its differences are about as far off as the measured ones are large. Against 19 etch rates of Si, Ge and their compounds, each taken as one site's barrier, it's 27 kJ/mol (30%) off, and orders only 16 of 21 clear pairs rightly, so it doesn't predict selectivities. Its 22 activation energies are 30 kJ/mol (51%) too low on average. No molecule tested an oxidation, fluoride's attack on Si, or any bond of Si or Ge but Si–O, and nothing tested HfO₂, ZrO₂, a low-k film or any III–V compound but AlN. For Si–Si and Si–H bonds, ωB97M-V's barriers are 4 kJ/mol (5%) off on average against five etch rates of silicon, in baths with no oxidant. In our own tests, three new searches in place of the one, with an earlier and less thorough way of following them up, moved 102 barriers by 4 kJ/mol (6%) on average, 13 of them by over 10, and by at most 26. Converging and vibrating the structures again in a triple-zeta basis on every atom moved 21 smaller cases' barriers by 1.2 kJ/mol (1.4%) on average, and by at most 4. The forces leave out the grid's response. Adding it, on a finer grid, moved 34 structures' free energies by 0.3 kJ/mol on average (0.4% of a typical barrier), and by at most 3.", "separate_reactants": {"about": "The zero of every level is the cluster alone at 1 mol/L, and the etchant together with its waters at 1 mol/L, each in the continuum. The etchant's waters are arranged as in a further search, for forms with fewer hydrogen bonds, whose softer vibrations lower the free energy. ", "cluster": {"centre": "Si3", "centre's_charge": 1.52, "centre's_neighbours": [{"atoms": "Si3–Si2", "group": "SiH₂(B), which leaves", "length_ang": 2.339, "bond_order": 0.91, "charge": 0.23}, {"atoms": "Si3–O4", "group": "OH", "length_ang": 1.67, "bond_order": 0.71, "charge": -0.93, "hydrogen_bonds_accepted": 0, "angle_from_the_leaving_atom": 111}, {"atoms": "Si3–O5", "group": "OH", "length_ang": 1.66, "bond_order": 0.73, "charge": -0.92, "hydrogen_bonds_accepted": 0, "angle_from_the_leaving_atom": 120}, {"atoms": "Si3–O6", "group": "OH", "length_ang": 1.666, "bond_order": 0.72, "charge": -0.92, "hydrogen_bonds_accepted": 0, "angle_from_the_leaving_atom": 112}], "highest_filled_eV": -8.521, "lowest_empty_eV": 0.82}, "etchant_with_its_waters": {"molecules": "HF₂⁻ + 3 H₂O", "highest_filled_eV": -11.33, "imaginary_modes_counted_as_real_per_cm": ["52i"]}}, "mechanism": "associative: the centre takes a new group, and the bond breaks afterwards", "lowest_path_found": [{"point": "the reactants' complex", "molecules": "BSi₂H₈O₃⁻ + HF₂⁻ + 3 H₂O", "free_energy_at_25_C_kJ_per_mol": {"ωB97M-V": 24.4, "PBE0-D3(BJ)": 19.0, "r²SCAN-D4": 13.0, "LC-ωPBE-D3(BJ)": 30.0, "ωB97M-V in C-PCM": 14.8}, "energy_without_thermal_terms_by_ωB97M-V_kJ_per_mol": -58.9, "centre": "Si3", "centre's_charge": 1.49, "centre's_neighbours": [{"atoms": "Si3–Si2", "group": "SiH₂(B), which leaves", "length_ang": 2.341, "bond_order": 0.92, "charge": 0.26}, {"atoms": "Si3–O4", "group": "OH", "length_ang": 1.677, "bond_order": 0.69, "charge": -0.91, "hydrogen_bonds_accepted": 1, "angle_from_the_leaving_atom": 111}, {"atoms": "Si3–O5", "group": "OH", "length_ang": 1.663, "bond_order": 0.72, "charge": -0.95, "hydrogen_bonds_accepted": 0, "angle_from_the_leaving_atom": 111}, {"atoms": "Si3–O6", "group": "OH", "length_ang": 1.649, "bond_order": 0.78, "charge": -0.94, "hydrogen_bonds_accepted": 0, "angle_from_the_leaving_atom": 114}]}, {"point": "saddle 1", "what": "Between the two ends of its descents, Si3–F7 forms.", "unstable_mode_per_cm": "127i", "that_mode_mostly_changes": ["Si3–F7"], "free_energy_at_25_C_kJ_per_mol": {"ωB97M-V": 69.3, "PBE0-D3(BJ)": 73.1, "r²SCAN-D4": 62.6, "LC-ωPBE-D3(BJ)": 78.4, "ωB97M-V in C-PCM": 64.9}, "energy_without_thermal_terms_by_ωB97M-V_kJ_per_mol": -11.5, "centre": "Si3", "centre's_charge": 1.49, "centre's_neighbours": [{"atoms": "Si3–Si2", "group": "SiH₂(B), which leaves", "length_ang": 2.342, "bond_order": 0.9, "charge": 0.23}, {"atoms": "Si3–O4", "group": "OH", "length_ang": 1.659, "bond_order": 0.74, "charge": -0.93, "hydrogen_bonds_accepted": 0, "angle_from_the_leaving_atom": 119}, {"atoms": "Si3–O5", "group": "OH", "length_ang": 1.748, "bond_order": 0.56, "charge": -0.85, "hydrogen_bonds_accepted": 1, "angle_from_the_leaving_atom": 101}, {"atoms": "Si3–O6", "group": "OH", "length_ang": 1.676, "bond_order": 0.71, "charge": -0.92, "hydrogen_bonds_accepted": 0, "angle_from_the_leaving_atom": 121}, {"atoms": "Si3–F7", "group": "F", "length_ang": 2.254, "bond_order": 0.2, "charge": -0.66, "hydrogen_bonds_accepted": 2, "angle_from_the_leaving_atom": 85}]}, {"point": "intermediate 1", "what": "an adduct", "molecules": "BSi₂H₈O₃F²⁻ + HF + 3 H₂O", "free_energy_at_25_C_kJ_per_mol": {"ωB97M-V": 59.2, "PBE0-D3(BJ)": 62.5, "r²SCAN-D4": 54.3, "LC-ωPBE-D3(BJ)": 66.2, "ωB97M-V in C-PCM": 57.5}, "energy_without_thermal_terms_by_ωB97M-V_kJ_per_mol": -26.7, "centre": "Si3", "centre's_charge": 1.5, "centre's_neighbours": [{"atoms": "Si3–Si2", "group": "SiH₂(B), which leaves", "length_ang": 2.354, "bond_order": 0.89, "charge": 0.22}, {"atoms": "Si3–O4", "group": "OH", "length_ang": 1.829, "bond_order": 0.47, "charge": -0.81, "hydrogen_bonds_accepted": 2, "angle_from_the_leaving_atom": 95}, {"atoms": "Si3–O5", "group": "OH", "length_ang": 1.691, "bond_order": 0.7, "charge": -0.92, "hydrogen_bonds_accepted": 0, "angle_from_the_leaving_atom": 122}, {"atoms": "Si3–O6", "group": "OH", "length_ang": 1.701, "bond_order": 0.66, "charge": -0.89, "hydrogen_bonds_accepted": 1, "angle_from_the_leaving_atom": 121}, {"atoms": "Si3–F7", "group": "F", "length_ang": 1.824, "bond_order": 0.41, "charge": -0.65, "hydrogen_bonds_accepted": 1, "angle_from_the_leaving_atom": 91}]}, {"point": "saddle 2", "what": "Between the two ends of its descents, Si3–Si2 breaks and H18 moves from O5 to Si2.", "unstable_mode_per_cm": "137i", "that_mode_mostly_changes": ["Si2–H18", "Si2–Si3"], "free_energy_at_25_C_kJ_per_mol": {"ωB97M-V": 134.5, "PBE0-D3(BJ)": 129.4, "r²SCAN-D4": 120.6, "LC-ωPBE-D3(BJ)": 157.4, "ωB97M-V in C-PCM": 126.1}, "energy_without_thermal_terms_by_ωB97M-V_kJ_per_mol": 49.7, "centre": "Si3", "centre's_charge": 1.93, "centre's_neighbours": [{"atoms": "Si3–Si2", "group": "SiH₂(B), which leaves", "length_ang": 3.289, "bond_order": 0.16, "charge": -0.3}, {"atoms": "Si3–O4", "group": "OH", "length_ang": 1.638, "bond_order": 0.74, "charge": -0.89, "hydrogen_bonds_accepted": 1, "angle_from_the_leaving_atom": 79}, {"atoms": "Si3–O5", "group": "OH", "length_ang": 1.635, "bond_order": 0.77, "charge": -0.94, "hydrogen_bonds_accepted": 0, "angle_from_the_leaving_atom": 76}, {"atoms": "Si3–O6", "group": "OH", "length_ang": 1.654, "bond_order": 0.7, "charge": -0.89, "hydrogen_bonds_accepted": 1, "angle_from_the_leaving_atom": 83}, {"atoms": "Si3–F7", "group": "F", "length_ang": 1.621, "bond_order": 0.6, "charge": -0.6, "hydrogen_bonds_accepted": 0, "angle_from_the_leaving_atom": 177}], "other_changing_bonds": [{"atoms": "Si2–H18", "length_ang": 2.443, "bond_order": 0.14}]}, {"point": "the products' complex", "molecules": "SiH₃O₃F + BSiH₆⁻ + F⁻ + 3 H₂O", "free_energy_at_25_C_kJ_per_mol": {"ωB97M-V": -103.5, "PBE0-D3(BJ)": -92.7, "r²SCAN-D4": -111.5, "LC-ωPBE-D3(BJ)": -85.1, "ωB97M-V in C-PCM": -112.4}, "energy_without_thermal_terms_by_ωB97M-V_kJ_per_mol": -181.4, "centre": "Si3", "centre's_charge": 1.98, "centre's_neighbours": [{"atoms": "Si3–Si2", "group": "SiH₃(B), which leaves", "length_ang": 6.551, "bond_order": 0, "charge": 0.49}, {"atoms": "Si3–O4", "group": "OH", "length_ang": 1.625, "bond_order": 0.78, "charge": -0.96, "hydrogen_bonds_accepted": 0}, {"atoms": "Si3–O5", "group": "OH", "length_ang": 1.619, "bond_order": 0.79, "charge": -0.97, "hydrogen_bonds_accepted": 0}, {"atoms": "Si3–O6", "group": "OH", "length_ang": 1.627, "bond_order": 0.77, "charge": -0.95, "hydrogen_bonds_accepted": 0}, {"atoms": "Si3–F7", "group": "F", "length_ang": 1.614, "bond_order": 0.61, "charge": -0.6, "hydrogen_bonds_accepted": 0}], "imaginary_modes_counted_as_real_per_cm": ["11i"]}], "barrier": {"at_25_C_kJ_per_mol": {"ωB97M-V": 134.5, "PBE0-D3(BJ)": 129.4, "r²SCAN-D4": 120.6, "LC-ωPBE-D3(BJ)": 157.4, "ωB97M-V in C-PCM": 126.1}, "range_over_the_methods_kJ_per_mol": 36.8, "that_range_as_percent_of_ωB97M-V's_barrier": 27, "by_ωB97M-V_it_runs": "from the separate reactants to saddle 2", "its_parts_by_ωB97M-V_kJ_per_mol": {"energy_in_a_vacuum": 207.8, "the_continuum": -158.1, "zero_point_energy": 16.7, "thermal_enthalpy": -10.9, "minus_T_times_entropy": 79.1}, "the_same_rise_by_the_structures'_B3LYP-D4_kJ_per_mol": 155.9}, "rates": [{"celsius": 25, "barrier_by_ωB97M-V_kJ_per_mol": 134.5, "log10_of_the_rate_per_second_with_1_mol_per_L_of_etchant": {"ωB97M-V": -10.8, "PBE0-D3(BJ)": -9.9, "r²SCAN-D4": -8.3, "LC-ωPBE-D3(BJ)": -14.8, "ωB97M-V in C-PCM": -9.3}, "log10_of_the_dilute_rate_constant_from_the_separate_reactants_by_ωB97M-V_L_per_mol_s": -10.8}, {"celsius": 80, "barrier_by_ωB97M-V_kJ_per_mol": 148.3, "log10_of_the_rate_per_second_with_1_mol_per_L_of_etchant": {"ωB97M-V": -9.1, "PBE0-D3(BJ)": -8.3, "r²SCAN-D4": -7.0, "LC-ωPBE-D3(BJ)": -12.4, "ωB97M-V in C-PCM": -7.8}}], "another_path": {"mechanism": "associative: the centre takes a new group, and the bond breaks afterwards", "points": ["the reactants' complex", "saddle 1", "intermediate 1", {"point": "saddle 3", "what": "Between the two ends of its descents, Si3–Si2 breaks.", "unstable_mode_per_cm": "190i", "that_mode_mostly_changes": ["Si2–Si3"], "free_energy_at_25_C_kJ_per_mol": {"ωB97M-V": 135.0, "PBE0-D3(BJ)": 128.1, "r²SCAN-D4": 121.8, "LC-ωPBE-D3(BJ)": 154.2, "ωB97M-V in C-PCM": 126.8}, "energy_without_thermal_terms_by_ωB97M-V_kJ_per_mol": 55.7, "centre": "Si3", "centre's_charge": 1.88, "centre's_neighbours": [{"atoms": "Si3–Si2", "group": "SiH₂(B), which leaves", "length_ang": 3.145, "bond_order": 0.26, "charge": -0.27}, {"atoms": "Si3–O4", "group": "OH", "length_ang": 1.644, "bond_order": 0.76, "charge": -0.91, "hydrogen_bonds_accepted": 0, "angle_from_the_leaving_atom": 79}, {"atoms": "Si3–O5", "group": "OH", "length_ang": 1.653, "bond_order": 0.74, "charge": -0.93, "hydrogen_bonds_accepted": 0, "angle_from_the_leaving_atom": 81}, {"atoms": "Si3–O6", "group": "OH", "length_ang": 1.649, "bond_order": 0.71, "charge": -0.92, "hydrogen_bonds_accepted": 1, "angle_from_the_leaving_atom": 88}, {"atoms": "Si3–F7", "group": "F", "length_ang": 1.649, "bond_order": 0.56, "charge": -0.62, "hydrogen_bonds_accepted": 0, "angle_from_the_leaving_atom": 172}]}, {"point": "intermediate 2", "what": "an intermediate with the bond broken and a new group on the centre", "molecules": "SiH₃O₃F + BSiH₅²⁻ + HF + 3 H₂O", "free_energy_at_25_C_kJ_per_mol": {"ωB97M-V": 113.3, "PBE0-D3(BJ)": 101.8, "r²SCAN-D4": 88.9, "LC-ωPBE-D3(BJ)": 130.4, "ωB97M-V in C-PCM": 103.9}, "energy_without_thermal_terms_by_ωB97M-V_kJ_per_mol": 39.0, "centre": "Si3", "centre's_charge": 1.98, "centre's_neighbours": [{"atoms": "Si3–Si2", "group": "SiH₂(B), which leaves", "length_ang": 3.872, "bond_order": 0, "charge": -0.24}, {"atoms": "Si3–O4", "group": "OH", "length_ang": 1.626, "bond_order": 0.77, "charge": -0.92, "hydrogen_bonds_accepted": 0, "angle_from_the_leaving_atom": 82}, {"atoms": "Si3–O5", "group": "OH", "length_ang": 1.623, "bond_order": 0.78, "charge": -0.95, "hydrogen_bonds_accepted": 0, "angle_from_the_leaving_atom": 56}, {"atoms": "Si3–O6", "group": "OH", "length_ang": 1.631, "bond_order": 0.75, "charge": -0.93, "hydrogen_bonds_accepted": 1, "angle_from_the_leaving_atom": 86}, {"atoms": "Si3–F7", "group": "F", "length_ang": 1.611, "bond_order": 0.62, "charge": -0.59, "hydrogen_bonds_accepted": 0, "angle_from_the_leaving_atom": 161}]}, {"point": "saddle 4", "what": "Between the two ends of its descents, H20 moves from O4 to Si2.", "unstable_mode_per_cm": "691i", "that_mode_mostly_changes": ["Si2–H20", "O4–H20"], "free_energy_at_25_C_kJ_per_mol": {"ωB97M-V": 112.2, "PBE0-D3(BJ)": 102.5, "r²SCAN-D4": 90.1, "LC-ωPBE-D3(BJ)": 128.7, "ωB97M-V in C-PCM": 106.8}, "energy_without_thermal_terms_by_ωB97M-V_kJ_per_mol": 48.2, "note": "By ωB97M-V, with the thermal terms, it lies under a neighbouring minimum, and so is no barrier from that side.", "centre": "Si3", "centre's_charge": 1.97, "centre's_neighbours": [{"atoms": "Si3–Si2", "group": "SiH₂(B), which leaves", "length_ang": 3.861, "bond_order": 0, "charge": -0.12}, {"atoms": "Si3–O4", "group": "OH", "length_ang": 1.607, "bond_order": 0.85, "charge": -1.0, "hydrogen_bonds_accepted": 0, "angle_from_the_leaving_atom": 51}, {"atoms": "Si3–O5", "group": "OH", "length_ang": 1.631, "bond_order": 0.76, "charge": -0.95, "hydrogen_bonds_accepted": 0, "angle_from_the_leaving_atom": 95}, {"atoms": "Si3–O6", "group": "OH", "length_ang": 1.637, "bond_order": 0.74, "charge": -0.93, "hydrogen_bonds_accepted": 0, "angle_from_the_leaving_atom": 81}, {"atoms": "Si3–F7", "group": "F", "length_ang": 1.621, "bond_order": 0.6, "charge": -0.6, "hydrogen_bonds_accepted": 0, "angle_from_the_leaving_atom": 156}], "other_changing_bonds": [{"atoms": "Si2–H20", "length_ang": 1.989, "bond_order": 0.39}, {"atoms": "O4–H20", "length_ang": 1.138, "bond_order": 0.49}], "other_imaginary_modes_counted_as_real_per_cm": ["23i"]}, "the products' complex"], "barrier_at_25_C_kJ_per_mol": {"ωB97M-V": 135.0, "PBE0-D3(BJ)": 128.1, "r²SCAN-D4": 121.8, "LC-ωPBE-D3(BJ)": 154.2, "ωB97M-V in C-PCM": 126.8}}, "net_reaction": {"about": "That bond's reaction with the neutral reagent, between separate molecules in the continuum with no explicit water, each at 1 mol/L but for water, which is pure. Against eight measured equilibria, ωB97M-V's net reactions are 28 kJ/mol (109%) too favourable for the four in which HF replaces a borate's OH, and 6 (47%) off on average for the rest. Against the NBS tables (Wagman et al., J. Phys. Chem. Ref. Data 11, Suppl. 2, 1982), ωB97M-V in SMD hydrates a lone HF 14 kJ/mol (43%) too weakly, and a water 4 kJ/mol (16%) too strongly, which by itself makes the side with HF too high.", "smiles": "F + [BH3-][SiH2][Si](O)(O)O >> O[Si](O)(O)F + [BH3-][SiH3]", "free_energy_at_25_C_kJ_per_mol": {"ωB97M-V": -159.8, "PBE0-D3(BJ)": -139.9, "r²SCAN-D4": -157.5, "LC-ωPBE-D3(BJ)": -146.6, "CCSD(T)": -157.0, "ωB97M-V in C-PCM": -163.0}, "energy_without_thermal_terms_by_ωB97M-V_kJ_per_mol": -147.6}, "other_saddles_or_held_points": {"about": "These are the structures' own B3LYP-D4 energies, with no thermal terms, above the reactants' complex. None is on the paths above.", "list": [{"between": ["the reactants' complex", "an adduct"], "is_a_saddle": true, "energy_kJ_per_mol": 74.3, "changing_bonds_ang": ["Si–F 2.32", "O–H 1.37", "F–H 1.03"]}]}, "starts_in_the_search": 7507, "doubts": ["With a charge of -2, the continuum's errors are likely to be much larger than usual."], "series": ["Si(OH)₃ bound to a substituted Si, in which what changes is the group that leaves", "Si(OH)₃–SiH₂BH₃⁻ with each etchant"], "structures_ang": {"the separate cluster": ["B 0.891 0.450 2.001", "Si -0.408 1.034 0.567", "Si -0.320 -0.442 -1.246", "O -0.747 -1.983 -0.768", "O -1.241 -0.161 -2.598", "O 1.186 -0.469 -1.957", "H 0.591 -0.702 2.337", "H 0.841 1.210 2.975", "H 2.025 0.461 1.505", "H -1.867 1.064 0.937", "H -0.184 2.386 -0.051", "H -0.516 -2.241 0.138", "H -2.201 -0.127 -2.479", "H 1.950 -0.481 -1.361"], "the reactants' complex": ["B -2.677 -0.855 2.149", "Si -1.556 0.820 2.339", "Si 0.119 0.942 0.708", "O -0.524 0.743 -0.828", "O 1.263 -0.245 0.923", "O 0.930 2.378 0.678", "F 0.865 -2.542 -0.382", "F 2.107 -2.094 -2.270", "O -1.658 -1.745 -0.859", "O 1.516 0.566 -2.709", "O 2.940 2.341 -1.194", "H -3.318 -0.773 1.094", "H -1.917 -1.829 2.104", "H -3.460 -0.971 3.098", "H -0.809 0.962 3.639", "H -2.303 2.123 2.241", "H -1.021 -0.107 -0.947", "H -0.788 -2.167 -0.666", "H 1.679 2.442 0.031", "H 1.535 -2.319 -1.401", "H -2.113 -1.683 0.004", "H 1.111 -1.120 0.491", "H 0.730 0.638 -2.117", "H 1.801 -0.366 -2.605", "H 3.033 3.162 -1.701", "H 2.516 1.698 -1.819"], "saddle 1": ["B -2.845 -0.666 0.460", "Si -1.597 -1.001 -1.101", "Si 0.204 0.490 -1.236", "O 0.546 1.459 0.066", "O -0.509 1.814 -2.127", "O 1.462 0.239 -2.314", "F 1.369 -1.095 -0.136", "F -1.997 3.473 -1.154", "O 1.522 0.640 2.621", "O 3.601 -0.345 0.977", "O 0.165 -1.766 2.077", "H -3.280 0.489 0.367", "H -3.781 -1.474 0.427", "H -2.251 -0.775 1.542", "H -2.277 -0.822 -2.436", "H -1.043 -2.394 -1.211", "H 0.878 1.060 0.897", "H -0.805 1.594 -3.023", "H 2.005 -0.511 -2.026", "H -1.385 2.779 -1.549", "H 1.010 -0.200 2.627", "H 2.378 0.379 2.217", "H 3.985 0.360 0.434", "H 2.792 -0.642 0.478", "H 0.613 -1.594 1.205", "H -0.759 -1.490 1.920"], "intermediate 1": ["B -0.438 -1.889 1.712", "Si -1.425 -0.177 1.240", "Si -0.357 1.350 -0.198", "O -1.038 0.620 -1.731", "O -1.039 2.841 -0.609", "O 1.182 1.023 -0.847", "F 0.474 2.161 1.209", "F -0.480 1.631 -3.852", "O 2.049 0.586 2.767", "O 1.906 -1.665 -0.599", "O -0.124 -1.895 -2.589", "H 0.686 -1.649 2.171", "H -0.316 -2.575 0.691", "H -1.090 -2.520 2.552", "H -2.754 -0.454 0.581", "H -1.833 0.633 2.443", "H -2.003 0.534 -1.693", "H -0.846 3.528 0.046", "H 1.887 1.433 -0.325", "H -0.718 1.213 -2.948", "H 1.519 1.221 2.240", "H 1.599 -0.264 2.607", "H 1.708 -0.705 -0.693", "H 1.305 -1.951 0.117", "H -0.495 -1.030 -2.306", "H 0.642 -1.999 -1.987"], "saddle 2": ["B 0.053 -2.321 0.087", "Si -0.879 -2.139 -1.760", "Si 0.149 0.972 -2.044", "O 1.385 0.315 -1.193", "O -0.083 0.487 -3.589", "O -1.207 1.276 -1.147", "F 0.705 2.483 -2.235", "F -1.445 1.259 3.149", "O 0.789 -0.449 2.788", "O 1.902 1.608 1.280", "O -0.644 2.542 1.281", "H 1.239 -1.934 0.017", "H -0.557 -1.555 0.855", "H 0.075 -3.456 0.589", "H -0.372 -3.302 -2.624", "H -2.302 -2.672 -1.551", "H 0.331 2.331 1.286", "H -0.471 -0.432 -3.459", "H -1.759 0.480 -1.040", "H 1.227 -0.585 -0.812", "H -0.002 0.056 3.062", "H 0.464 -0.993 2.035", "H 1.875 1.216 0.382", "H 1.628 0.860 1.864", "H -0.965 2.135 0.442", "H -1.134 1.820 2.336"], "the products' complex": ["B -2.605 -0.349 0.519", "Si -2.136 -1.556 2.060", "Si 1.784 1.053 -2.495", "O 0.316 1.738 -2.375", "O 2.791 1.493 -1.306", "O 1.709 -0.553 -2.744", "F 2.439 1.611 -3.860", "F 1.863 1.533 1.027", "O -0.476 2.220 0.107", "O 0.474 -1.838 -0.767", "O 1.717 -1.004 1.509", "H -1.766 -0.426 -0.385", "H -3.713 -0.665 0.074", "H -2.650 0.814 0.939", "H -1.977 -3.016 1.737", "H -3.139 -1.565 3.181", "H -0.034 1.950 -1.459", "H 2.449 1.518 -0.349", "H 1.247 -1.083 -2.031", "H -1.145 1.546 0.341", "H 1.774 -0.016 1.365", "H 0.364 1.946 0.567", "H -0.404 -1.423 -0.669", "H 0.954 -1.571 0.062", "H -0.851 -1.238 2.780", "H 1.016 -1.118 2.172"], "saddle 3": ["B 0.569 1.819 -2.032", "Si -0.998 1.595 -0.689", "Si 0.628 1.358 1.991", "O 1.701 2.178 1.053", "O -0.766 2.025 2.579", "O 0.607 -0.280 1.791", "F 1.479 1.467 3.400", "F -1.859 -3.324 0.154", "O 1.671 -1.086 -0.480", "O 0.414 -3.371 -1.356", "O -1.871 -1.159 1.168", "H 1.126 0.726 -2.244", "H 0.256 2.289 -3.138", "H 1.428 2.578 -1.537", "H -1.863 0.432 -1.213", "H -2.005 2.708 -1.004", "H -0.974 -0.944 1.538", "H -1.363 2.058 1.796", "H 1.011 -0.616 0.933", "H 1.461 2.264 0.104", "H 1.436 -0.379 -1.119", "H 1.225 -1.902 -0.818", "H 0.926 -4.160 -1.122", "H -0.406 -3.431 -0.819", "H -1.969 -0.467 0.473", "H -1.862 -2.379 0.593"], "intermediate 2": ["B 0.342 1.886 -1.804", "Si -1.488 1.399 -0.958", "Si 0.904 1.253 2.084", "O 1.912 1.969 1.027", "O -0.593 1.879 2.126", "O 0.875 -0.367 1.901", "F 1.540 1.549 3.534", "F -1.996 -2.972 -0.089", "O 1.828 -1.189 -0.393", "O 0.395 -3.342 -1.287", "O -1.764 -1.024 1.240", "H 1.098 0.896 -1.794", "H 0.287 2.297 -2.975", "H 0.886 2.791 -1.136", "H -2.143 0.403 -1.923", "H -2.422 2.579 -1.252", "H -0.852 -0.982 1.610", "H -1.107 1.654 1.265", "H 1.276 -0.734 1.049", "H 1.546 2.181 0.131", "H 1.561 -0.443 -0.970", "H 1.316 -1.969 -0.725", "H 0.771 -4.174 -0.960", "H -0.488 -3.274 -0.856", "H -1.797 -0.180 0.646", "H -1.887 -2.086 0.508"], "saddle 4": ["B 1.886 2.139 -1.117", "Si 1.743 0.085 -1.235", "Si 0.472 0.803 2.339", "O 1.312 -0.450 1.788", "O -1.108 0.769 1.936", "O 1.104 2.273 1.992", "F 0.530 0.784 3.960", "F -4.142 -2.329 0.835", "O -2.034 -1.209 0.324", "O 0.124 -2.742 -0.202", "O -1.863 0.283 -1.919", "H 2.045 2.726 -2.200", "H 0.840 2.578 -0.601", "H 2.836 2.415 -0.364", "H 2.955 -0.442 -2.003", "H 0.696 -0.245 -2.318", "H -2.329 -0.068 -2.694", "H -1.445 0.005 1.401", "H 1.238 2.452 1.032", "H 1.461 -0.452 0.660", "H -1.280 -1.848 0.186", "H -2.066 -0.680 -0.519", "H 0.494 -3.164 0.589", "H 0.718 -1.956 -0.363", "H -0.911 0.148 -2.119", "H -3.275 -1.875 0.613"]}, "run_times": ["search by a learned potential (OrbMol-v2) plus a model of solvation (26 atoms): 636 s on 32 vCPUs (Intel Xeon).", "convergence of saddles, with the descents to their ends, by B3LYP-D4 in C-PCM water, in PySCF, 8 runs (26 atoms): 81 to 1,558 s each on 8 vCPUs (AMD EPYC, Intel Xeon).", "relaxation of the lowest candidates by B3LYP-D4 in C-PCM water, in PySCF, 5 runs (26 atoms): 91 to 3,147 s each on 8 vCPUs (AMD EPYC, Intel Xeon).", "vibrations by B3LYP-D4 in C-PCM water, in PySCF, 9 runs (26 atoms): 681 to 1,477 s each on 16 vCPUs (AMD EPYC, Intel Xeon).", "def2-TZVPD single points in PySCF, in four functionals in SMD water, and in ωB97M-V also in C-PCM and a vacuum, 14 runs (2 to 26 atoms): 11 to 1,096 s each on 4 vCPUs (AMD EPYC, Intel Xeon).", "search by a learned potential (OrbMol-v2) plus a model of solvation, 2 runs (12 to 14 atoms): 103 to 333 s each on 16 vCPUs (AMD EPYC).", "relaxation of the lowest candidates by B3LYP-D4 in C-PCM water, in PySCF, 5 runs (2 to 14 atoms): 12 to 170 s each on 4 vCPUs (AMD EPYC, Intel Xeon).", "vibrations by B3LYP-D4 in C-PCM water, in PySCF, 5 runs (2 to 14 atoms): 7 to 598 s each on 4 vCPUs (AMD EPYC, Intel Xeon).", "search by a learned potential (OrbMol-v2) plus a model of solvation, 3 runs (2 to 8 atoms): 11 to 142 s each on 4 vCPUs (AMD EPYC, Intel Xeon)."]}